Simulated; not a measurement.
{"formula": "Fe3Ga", "space_group": "Pm-3m", "property": "core-level shift in X-ray photoemission", "of": {"line": "Fe 2p", "reference": "LaFePO, in space group 129"}, "method": {"name": "r²SCAN without spin–orbit coupling, with a core electron lifted to the Fermi level on one atom in a supercell of 64 atoms, and the valence electrons relaxed (ΔSCF). Our own script subtracts the reference crystal's result", "program": "VASP 6.6.1", "known_error": "Our only tests on magnets were ten lines of Fe, Co, Ni, NiO, Co₃Sn₂S₂, CuBi₂O₄ and VN (to which r²SCAN gives moments), of which divalent Cu's lay 1.5 eV below the measured one, and the others from 0.7 below to 0.4 above, while in ionic oxides without moments most lines were about 1 eV too high."}, "notes": ["A positive shift is a higher binding energy than the reference's. The initial-state part is from the level's depth in the ground state, and the screening part is positive where the hole is screened less well than in the reference. Satellites, vibrations and surfaces are left out.", "The level's depth is from the crystal's own cell, and the screening part from two runs of the supercell with the same settings, with the hole and without. There the hole's atom is a species of its own, and the others may have softer PAW files.", "The reference was calculated at its structure as relaxed in r²SCAN.", "The remaining notes are on the crystal's structure and ground state.", "r²SCAN can give a metal moments that are too large, or that the real one lacks, and can choose the wrong order."], "caution": "Some of these results are doubtful; see the notes after them.", "structure": {"cell": {"a": 3.642}, "sites": [["Fe", "3c", 0, 0.5, 0.5], ["Ga", "1a", 0, 0, 0]], "relaxed_in": "r²SCAN", "starting_structure": "a measured one from the Crystallography Open Database"}, "values": {"binding_energy_from_the_fermi_level_eV": 707.27, "binding_energy_shift_eV": 0.47, "initial_state_part_eV": 0.28, "screening_part_eV": 0.19, "counted_from": "the Fermi level", "reference_counted_from": "the Fermi level"}, "ground_state": {"method": "r²SCAN", "program": "our DFT code", "energy_above_hull_meV_per_atom": 0, "magnetic_order": "ferromagnetic"}, "notes_on_the_results": {"notes": ["The spins were started in the crystal's ferromagnetic order. The reference, LaFePO, is calculated with no moments allowed, so any shift includes what the moments themselves do. The calculated moment on Fe, if it is real, would split the line into a multiplet. That is left out, since the level is averaged over both spins, so a spectrum's tallest peak may lie elsewhere. The hole changes its atom's valence moment from 2.6 to 1.7 μB. A real line then has satellites, and this is the energy of its best screened part.", "The remaining notes are on the crystal's structure and ground state.", "Only estimates put some other structures of this formula higher, so one may still be lower. They rest partly on a stored DFT result in our DFT code's r²SCAN, and partly on a structure that a learned potential relaxed, and DFT didn't."]}, "run_times": {"this_property": ["VASP, r²SCAN ground state with its core levels, 2 runs: 1.9 min (4 atoms, 4,394 k-points, spin-polarised) and 13 min (8 atoms, 648 k-points) on 16 vCPUs (AMD EPYC).", "VASP, r²SCAN ΔSCF core-level binding energy from a ground state and a core-hole run, 2 runs (64 atoms, 3×3×3 k-mesh): 51 min and 57 min (spin-polarised) on 16 vCPUs (Intel Xeon).", "Together these used 33 vCPU-hours.", "Its runs, timed or not, include those on its reference."]}}